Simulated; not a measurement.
{"molecule": "RhCp(CO)(py)", "what": "The cross section and rate for the ionisation of carbonyl(cyclopentadienyl)(pyridine)rhodium by electrons, with its polarisability, in the gas", "formula": "C11H10NORh", "ligands": {"Cp": "cyclopentadienyl", "CO": "carbonyl", "py": "pyridine"}, "about": "Each species is calculated as one molecule in vacuum, in its lowest form found. Molecules are chosen to fill series, and some have never been made.", "series": ["The ions of MCp(CO)(py), in the gas", "The ions of RhCp(CO)L (L neutral), in the gas"], "method": {"structure": "The lowest form found of the neutral, a singlet, from starts that the learned potential OrbMol-v2 proposed. It was relaxed in ωB97X-D3(BJ), in PySCF.", "cross_section": "The binary-encounter-Bethe (BEB) model of Kim and Rudd (Phys. Rev. A 50, 3954), a formula with no fitted constant, on the binding and kinetic energies of Hartree–Fock orbitals from PySCF 2.15.1. Those are in def2-TZVP. The level with the largest share (88%) of the orbital that ωB97X-D3(BJ)'s ion lacks is moved to ωB97M-V's vertical ionisation energy, as is any that lies above that, and the others keep Hartree–Fock's energies, which are often too deep. The rates depend strongly on those levels, so they're rougher than the peak. It's the total over all the ions that a collision gives, but leaves out excitation followed by autoionisation. Orbitals of like energies are listed together. Atoms beyond Ne have that basis uncontracted, and SBKJC core potentials, after Huo and Kim (Chem. Phys. Lett. 319, 576). Ionisation from those cores is left out.", "on_G₀W₀'s_levels": "The same sum, on ωB97X-D3(BJ)'s orbitals in that basis, with their binding energies from PySCF's G₀W₀ (density-fitted, by analytic continuation), and with no level moved. Each estimates a band of the photoelectron spectrum, without spin–orbit coupling, though beyond about 20 eV a real band often breaks up into satellites. Levels that DFT puts deeper than 40 eV only keep DFT's energies, and are marked so. A level's make-up is Löwdin's, in the free atoms' orbitals.", "dipole_and_polarisability": "ωB97M-V without its VV10 term, in PySCF, with all electrons in x2c-TZVPPall and diffuse functions. The polarisability is the electronic part alone, from the dipole in small static fields."}, "checks_against_measurements": ["On 1 measured peak cross section of a transition metal's compound, BEB on Hartree–Fock's levels is off by 0.30 Å² (2.0%), but that is too few to judge. BEB on G₀W₀'s levels is off by 9.7%.", "The rates, and the cross sections away from the peak, aren't checked.", "On 23 measured first photoelectron bands of transition metals' compounds (mostly closed shells), G₀W₀ is off by a mean of 0.25 eV (2.6%) and at most 0.7 eV, which passes the limit of 5% that was set beforehand. Their deeper levels aren't checked.", "On 16 measured polarisabilities (of hydrides, halides, three metallocenes and OsO4), ωB97M-V is off by a mean of 0.31 Å³ (3.6%), which passes the limit of 6% that was set beforehand, as do its trends. It had no case like this one, so this counts as unchecked."], "vertical_ionisation_energy_eV": {"ωB97M-V": 6.19, "PBE0-D3(BJ)": 6.15, "r²SCAN-D4": 6.14, "B2GP-PLYP-D3(BJ)": 6.29}, "Hartree–Fock_orbitals_[binding_eV,kinetic_eV,electrons]": [[6.7, 43.7, 2, "moved to the ionisation energy"], [8.8, 49.3, 2], [9.1, 50.5, 2], [9.9, 67.0, 2], [10.2, 30.9, 2], [10.4, 60.8, 2], [10.8, 56.9, 2], [11.8, 39.7, 2], [13.4, 43.8, 2], [13.9, 36.1, 6], [14.5, 34.5, 2], [14.9, 38.4, 2], [15.0, 34.5, 2], [15.7, 35.7, 2], [16.2, 46.4, 2], [16.3, 51.7, 2], [16.7, 44.1, 2], [17.0, 33.5, 2], [17.1, 45.3, 2], [18.4, 35.0, 2], [18.8, 40.6, 2], [18.9, 28.6, 2], [19.7, 35.6, 4], [20.4, 31.0, 2], [20.9, 63.5, 2], [24.1, 42.3, 4], [25.7, 41.1, 4], [28.9, 43.9, 2], [30.4, 44.5, 2], [31.4, 38.2, 2], [35.3, 49.5, 2], [39.5, 76.8, 2], [63.2, 64.8, 6], [100.7, 43.2, 2], [306.4, 435.9, 22], [425.1, 601.9, 2], [560.6, 794.4, 2]], "BEB_cross_section_Å²": {"8 eV": 0.6, "10 eV": 1.49, "12 eV": 3.14, "15 eV": 6.0, "20 eV": 11.8, "30 eV": 21.1, "50 eV": 29.3, "70 eV": 31.3, "100 eV": 30.8, "200 eV": 25.0, "500 eV": 14.9, "1000 eV": 9.11}, "its_peak": {"eV": 78, "Å²": 31.4}, "BEB_rate_coefficient_for_Maxwellian_electrons_m³_per_s": {"kT = 2 eV": {"value": 2e-15, "with_the_methods'_highest_and_lowest_ionisation_energies": [2e-15, 2.1e-15]}, "kT = 3 eV": {"value": 1e-14, "with_the_methods'_highest_and_lowest_ionisation_energies": [1e-14, 1.1e-14]}, "kT = 5 eV": {"value": 5e-14, "with_the_methods'_highest_and_lowest_ionisation_energies": [5e-14, 5.1e-14]}, "kT = 10 eV": {"value": 2.3e-13, "with_the_methods'_highest_and_lowest_ionisation_energies": [2.2e-13, 2.3e-13]}}, "on_G₀W₀'s_levels": {"G₀W₀_levels_[binding_eV,kinetic_eV,electrons,make-up]": [[6.1, 52.3, 2, "55% C 2p, 37% Rh 4d"], [7.0, 64.3, 2, "79% Rh 4d"], [7.8, 69.1, 2, "85% Rh 4d"], [8.5, 56.3, 2, "50% Rh 4d, 39% C 2p"], [8.7, 49.3, 2, "50% C 2p, 34% Rh 4d"], [9.5, 48.7, 2, "52% C 2p, 42% Rh 4d"], [10.2, 31.4, 2, "96% C 2p"], [11.2, 35.9, 2, "65% C 2p, 24% N 2p"], [11.9, 46.9, 2, "41% C 2p, 31% N 2p"], [12.7, 36.8, 6, "76% C 2p"], [13.4, 36.1, 6, "67% C 2p, 23% H 1s"], [14.2, 51.2, 4, "58% O 2p, 34% C 2p"], [14.4, 51.8, 2, "31% C 2p, 24% O 2p"], [14.6, 33.9, 2, "55% C 2p, 31% N 2p"], [15.0, 39.8, 2, "47% C 2p, 21% N 2p"], [15.4, 34.0, 2, "70% C 2p, 24% H 1s"], [16.7, 36.0, 2, "40% C 2p, 38% H 1s"], [16.8, 42.7, 2, "74% C 2p"], [17.1, 28.0, 2, "53% C 2p, 28% H 1s"], [17.5, 36.5, 2, "47% C 2p, 25% C 2s"], [17.5, 44.0, 2, "38% C 2p, 25% C 2s"], [17.6, 56.2, 2, "27% O 2p, 26% C 2s"], [18.4, 28.5, 2, "52% C 2p, 24% H 1s"], [21.1, 43.1, 4, "42% C 2p, 29% C 2s"], [22.0, 42.0, 4, "55% C 2s, 29% C 2p"], [24.8, 44.9, 2, "59% C 2s"], [25.8, 45.5, 2, "55% C 2s, 26% C 2p"], [26.4, 38.8, 2, "62% C 2s, 25% C 2p"], [29.7, 50.2, 2, "38% N 2s, 33% C 2s"], [32.9, 77.9, 2, "58% O 2s"], [55.3, 65.3, 4, "98% Rh 4p", "DFT's"], [56.2, 64.8, 2, "97% Rh 4p", "DFT's"], [89.0, 43.9, 2, "96% Rh 4s", "DFT's"], [280.4, 435.4, 22, "99% C 1s", "DFT's"], [393.9, 601.4, 2, "100% N 1s", "DFT's"], [523.7, 793.7, 2, "100% O 1s", "DFT's"]], "BEB_cross_section_Å²": {"8 eV": 0.764, "10 eV": 2.41, "12 eV": 4.54, "15 eV": 8.53, "20 eV": 16.0, "30 eV": 26.8, "50 eV": 35.6, "70 eV": 37.5, "100 eV": 36.5, "200 eV": 29.1, "500 eV": 17.2, "1000 eV": 10.5}, "its_peak": {"eV": 74, "Å²": 37.5}, "BEB_rate_coefficient_for_Maxwellian_electrons_m³_per_s": {"kT = 2 eV": 2.9e-15, "kT = 3 eV": 1.5e-14, "kT = 5 eV": 6.8e-14, "kT = 10 eV": 2.9e-13}, "agreement": "Its first level, at 6.13 eV, is 1% below ωB97M-V's vertical ionisation energy without its spin–orbit shift. Its peak is 19% above that on Hartree–Fock's levels, and its rate at kT = 3 eV is 41% above theirs."}, "in_ωB97M-V": {"dipole_moment_D": 5.59, "mean_polarisability_Å³": 25.3}, "atoms_in_ωB97X-D3(BJ)_Å": "Rh 0.000 0.000 0.000; C 1.117 1.717 1.059; C -0.021 2.257 0.435; C -1.163 1.558 0.971; C -0.720 0.719 2.058; C 0.685 0.765 2.065; H 2.153 1.998 0.863; H -0.040 3.014 -0.347; H -2.203 1.760 0.715; H -1.356 0.118 2.707; H 1.344 0.211 2.734; C -1.157 -0.740 -1.205; O -1.875 -1.223 -1.971; C 1.404 -2.640 -0.420; C 2.422 -3.528 -0.756; C 3.613 -3.025 -1.274; C 3.735 -1.646 -1.443; C 2.666 -0.829 -1.090; N 1.522 -1.314 -0.582; H 0.456 -2.983 -0.005; H 2.273 -4.600 -0.606; H 4.433 -3.696 -1.546; H 4.644 -1.199 -1.851; H 2.705 0.254 -1.216", "run_times": ["ωB97X-D3(BJ) relaxations of a neutral species, with its vibrations, and its single points in four functionals and with spin–orbit coupling, and its ions at that structure, its Hartree–Fock orbitals and its dipole in small fields, in PySCF (24 atoms): 2,461 s on 16 vCPUs (Intel Xeon).", "ωB97X-D3(BJ) single points of a neutral and its cation, with the neutral's Hartree–Fock orbitals and G0W0 levels, in PySCF (24 atoms): 376 s on 16 vCPUs (AMD EPYC)."]}